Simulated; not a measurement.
{"material": "amorphous Al₂O₃", "defect": "Zn in place of Al", "method": "These results are calculated by density functional theory, in the hybrid HSE06 unless a key names another functional. The film is modelled by 6 periodic cells, with no surface, which were chosen from 8 for a low energy and a wide gap. First the learned potential PET-MAD-S 1.6 quenched them from the melt at about 60 K/ps, with springs to keep hot anions from pairing. r²SCAN then aged each by keeping whichever of over 100 local disturbances lowered it, and r²SCAN+rVV10 relaxed it to zero stress. Plain r²SCAN then relaxed its atoms once more. Each site is a random Al atom of a cell. The film only relaxes about the defect, and isn't melted or annealed with it, so an impurity that was there during growth may be bonded otherwise. Our plane-wave PAW DFT code relaxed each charge at fixed volume and spin, first in r²SCAN (500 eV) from distorted starts and from the neighbouring charges' structures, and then in HSE06 (450 eV) from the best of those, at the k-point (¼, ¼, ¼), with Γ too for the band edges. Spin–orbit coupling and zero-point motion are left out. Charged cells have Kumagai and Oba's correction, and vertical levels that of Gake et al., both in our own code, with the film's dielectric constants from perturbation theory in r²SCAN, at Γ in one to three of its cells.", "known_error": "In our tests, mostly on vacancies, H and main-group guests in oxides and nitrides, a site's thermodynamic level in HSE06 moved by 0.05 eV in VASP at the same structures (root mean square), by 0.2 in a cell four times as large, and by 0.2 with 60% more starts, which moved a mean of six sites by 0.1. Most hardly moved, and a few by 1 eV or more. Those starts moved HSE06's vertical levels by 0.4 eV, and formation energies in both HSE06 and r²SCAN by 0.2, apart from two sites in Si₃N₄. Where we compared them, HSE06's gaps of such cells lay from about 1.5 eV under measured ones (SiO₂ and AlN) to about 1 over (Nb₂O₅), so whether a level near an edge is in a real film's gap isn't settled.", "check_against_measurements": "In HSE06, eleven vertical levels in amorphous oxides were 0.9 eV from measured absorption, photoemission and detrapping energies (root mean square), which misses our bar of 0.6, though an absorption also has the attraction that these leave out. The error in a change was 1.2 eV, against 2.1 for predicting none. HSE06's thermodynamic levels in two silicate glasses failed against redox potentials in melts: under 80% of pairs were in order, and changes were worse than predicting none. A melt compensates each charge and these cells don't, and the errors follow the defect's charge, by about 1 eV for each unit.", "definitions": "A level is the Fermi level at which two relaxed charges are equal in energy, whatever barrier lies between them. A vertical level keeps the atoms of its first charge, and has no attraction between electron and hole. Each method's edges are its own highest filled and lowest empty levels of the same cell with nothing added. They can be tail states, and they and the film's own traps can lie on the miscoordinated atoms that a fast quench leaves. U is the level at which a charge gains an electron less that at which it loses one. It is given only at sites where every carrier is on or beside the defect, and the spin on the Zn changes in both steps with no bond between anions made or broken, so its mean needn't be the difference of the mean levels. A carrier counts as spread if under about half of it lies in a sphere of 15 atoms' volume. So small a cell can't hold a shallow, hydrogen-like state. A state with no unpaired electron is spin-restricted. Each method has its own state of each charge, which is the lowest that it found, except that one with a spread carrier has to be 0.7 eV lower to count, and one with a carrier trapped elsewhere 0.5 eV. Charges that weren't tried can be lower, as the film itself can trap further carriers. A bond is any contact within 0.45 Å of the covalent radii's sum that no third atom bridges at over 80°. Formation energies have the Fermi level at the method's own valence edge, and exchange atoms with hcp Zn and fcc Al. They leave out what the glass itself gained, where undoing the defect shows a gain. If the Zn held all the change, its formal valence would be the charge plus 3. An atom's spin or share is that in its Voronoi cell.", "charges_tried": ["0", "−1"], "site": "6 of 6", "place_angstrom": [0.35, 6.05, 4.68], "bonds_of_the_Al_that_was_there_in_r2scan": "O at 1.77, O at 1.80, O at 1.81, O at 1.84, O at 1.98 Å", "the_host_cells_atoms_by_number_of_bonds_in_r2scan": {"Al": {"4": 23, "5": 18, "6": 3}, "O": {"2": 2, "3": 60, "4": 4}}, "structure_before_relaxing_made_from_the_r2scan_host": {"lattice_angstrom": [[10.379, -0.126, -0.168], [-0.122, 10.994, 0.298], [-0.164, 0.294, 10.325]], "positions_angstrom": {"Al1": [9.37, 5.5, 9.98], "Al2": [4.65, 4.14, 8.92], "Al3": [6.24, 9.67, 0.53], "Al4": [5.31, 1.0, 8.33], "Al5": [2.15, 4.43, 6.67], "Al6": [9.16, 10.41, 7.39], "Al7": [10.15, 7.38, 1.06], "Al8": [6.72, 7.25, 6.27], "Al9": [5.57, 5.66, 3.26], "Al10": [0.75, 8.6, 6.04], "Al11": [1.83, 10.7, 7.97], "Al12": [3.55, 9.36, 9.43], "Al13": [1.16, 7.33, 8.89], "Al14": [2.05, 1.73, 5.33], "Al15": [7.47, 1.43, 6.8], "Al16": [10.28, 11.08, 3.56], "Al17": [8.65, 8.2, 3.78], "Al18": [3.04, 5.98, 4.01], "Al19": [3.95, 3.55, 1.84], "Al20": [4.0, 6.62, 7.93], "Al21": [2.92, 0.42, 2.65], "Al22": [7.67, 2.97, 0.29], "Al23": [0.22, 1.63, 0.87], "Al24": [8.01, 4.48, 5.14], "Al25": [8.55, 0.62, 9.44], "Al26": [1.61, 8.7, 3.57], "Al27": [1.1, 4.72, 2.21], "Al28": [7.91, 8.29, 9.04], "Al29": [9.87, 2.8, 3.22], "Al30": [7.86, 5.78, 2.03], "Al31": [4.38, 8.55, 2.34], "Al32": [7.7, 0.39, 2.15], "Al33": [0.78, 10.07, 10.88], "Al34": [10.03, 5.36, 7.37], "Al35": [4.69, 3.72, 5.64], "Al36": [6.99, 10.04, 4.84], "Al37": [2.98, 2.4, 10.17], "Al38": [3.97, 9.02, 6.15], "Al39": [5.11, 0.81, 4.88], "Al40": [5.52, 6.89, 0.17], "Al41": [7.06, 4.31, 7.69], "Al42": [6.58, 2.65, 3.2], "Al43": [0.52, 2.28, 8.1], "O44": [4.55, 5.19, 4.71], "O45": [7.18, 8.22, 4.81], "O46": [6.41, 8.48, 9.95], "O47": [0.77, 9.97, 4.61], "O48": [6.97, 5.53, 6.29], "O49": [1.69, 1.3, 7.05], "O50": [0.57, 3.09, 1.83], "O51": [8.92, 2.34, 10.09], "O52": [8.6, 4.95, 8.4], "O53": [5.81, 9.51, 2.21], "O54": [10.44, 4.52, 3.46], "O55": [5.61, 1.06, 6.58], "O56": [8.2, 3.13, 3.87], "O57": [7.76, 3.13, 6.46], "O58": [5.17, 9.98, 5.28], "O59": [2.89, 7.78, 8.69], "O60": [2.81, 4.63, 2.67], "O61": [3.76, 3.77, 0.11], "O62": [8.71, 7.18, 10.12], "O63": [7.9, 10.87, 6.22], "O64": [0.64, 3.85, 7.33], "O65": [8.39, 4.48, 0.94], "O66": [7.63, 10.67, 0.83], "O67": [3.2, 5.08, 7.87], "O68": [5.5, 3.97, 2.48], "O69": [1.29, 2.3, 9.73], "O70": [0.74, 8.18, -0.24], "O71": [4.92, 7.58, 6.72], "O72": [1.93, 5.6, 5.42], "O73": [5.42, 2.56, 4.56], "O74": [4.33, 7.06, 3.25], "O75": [9.32, 1.2, 2.35], "O76": [6.41, 3.8, 9.38], "O77": [3.05, 9.62, 2.83], "O78": [6.94, 1.99, 1.59], "O79": [3.31, 0.85, 4.36], "O80": [7.06, 1.18, 8.53], "O81": [4.19, 8.06, 0.6], "O82": [9.46, 1.14, 7.66], "O83": [2.98, 3.16, 5.77], "O84": [8.5, 10.0, 3.59], "O85": [2.47, 8.45, 5.41], "O86": [6.21, 6.28, 1.62], "O87": [0.34, 5.85, 1.19], "O88": [2.14, 10.47, 9.74], "O89": [10.05, 7.63, 4.68], "O90": [1.61, 6.89, 3.4], "O91": [10.93, 8.78, 1.91], "O92": [3.58, 1.74, 1.61], "O93": [5.32, 3.91, 7.24], "O94": [10.02, 11.2, 10.48], "O95": [4.12, 2.17, 8.88], "O96": [3.39, 10.0, 7.56], "O97": [0.5, 5.73, 9.14], "O98": [4.87, 10.58, 9.69], "O99": [1.16, 11.48, 2.37], "O100": [6.63, 0.63, 3.67], "O101": [5.1, 6.08, 9.18], "O102": [7.79, 7.94, 7.4], "O103": [0.53, 7.24, 7.24], "O104": [0.4, 9.88, 7.29], "O105": [7.31, 5.49, 3.72], "O106": [0.53, 1.77, 4.43], "O107": [8.49, 9.93, 8.92], "O108": [8.81, 7.24, 2.33], "O109": [9.52, 5.26, 5.68], "Zn110": [0.35, 6.05, 4.68]}}, "gap_in_hse06_ev": 5.28, "gap_in_r2scan_ev": 4.16, "levels": [{"charges": "0/−1", "above_valence_edge_in_hse06_ev": 1.1, "below_conduction_edge_in_hse06_ev": 4.18, "above_valence_edge_in_r2scan_ev": 0.56, "notes_on_hse06": ["Here a carrier lies mainly on the film's atoms beyond the defect's first neighbours at charge 0, in a trap that the film has anyway or that the defect made."]}], "vertical_levels": [{"from_charge": "−1", "to_charge": "0", "above_valence_edge_in_hse06_ev": 0.1, "below_conduction_edge_in_hse06_ev": 5.18}], "states_in_hse06": [{"charge": "0", "unpaired_electrons": 1, "carriers": "some trapped elsewhere in the film", "lowest_of_the_charges_tried_at_fermi_levels": "below 1.10 eV", "formation_energy_in_r2scan_ev": 5.99, "bonds_of_the_added_Zn": "O at 1.91, O at 1.97, O at 2.04, O at 2.10, O at 2.15 Å", "atoms_with_most_spin": [{"atom": "O48", "spin": 0.55, "from_the_added_atom_angstrom": 4.1, "bonds": "Al at 1.80, Al at 1.92, Al at 1.99 Å"}, {"atom": "O109", "spin": 0.33, "from_the_added_atom_angstrom": 2.0, "bonds": "Al at 1.79, Al at 1.83, Zn at 2.04 Å"}], "other_minima": [{"uncorrected_energy_over_this_in_hse06_ev": 0.18, "unpaired_electrons": 1}], "unpaired_electrons_tried_in_either_method": [1], "starts": {"HSE06": 3, "r²SCAN": 11}, "largest_force_ev_per_angstrom": 0.024, "relaxed_positions_of_atoms_that_moved_over_0.15_angstrom": {"Al7": [10.23, 7.4, 1.21], "Al10": [0.82, 8.44, 6.3], "Al13": [1.2, 7.28, 9.11], "Al16": [10.18, 10.57, 2.91], "Al21": [2.65, 0.36, 2.79], "Al23": [0.23, 1.65, 0.67], "Al24": [8.05, 4.3, 5.08], "Al26": [1.64, 8.79, 3.74], "Al29": [9.91, 2.65, 3.21], "Al30": [7.93, 5.68, 2.13], "Al33": [0.84, 10.22, 10.95], "O47": [1.11, 10.47, 4.19], "O54": [10.22, 4.47, 3.4], "O56": [8.21, 2.94, 3.86], "O62": [8.85, 7.29, 10.17], "O70": [0.97, 8.17, 0.05], "O72": [2.01, 5.73, 5.42], "O75": [9.38, 1.06, 2.27], "O82": [9.45, 1.2, 7.52], "O85": [2.41, 8.6, 5.5], "O89": [10.2, 8.05, 4.72], "O90": [1.69, 7.09, 3.29], "O91": [10.61, 9.0, 2.01], "O93": [5.37, 4.08, 7.23], "O94": [9.98, 11.19, 10.27], "O99": [1.22, 11.37, 1.87], "O102": [7.76, 7.78, 7.49], "O103": [0.49, 7.19, 7.45], "O105": [7.26, 5.3, 3.75], "O106": [0.7, 2.11, 4.46], "O107": [8.45, 9.95, 8.77], "O108": [8.9, 7.1, 2.51], "O109": [9.27, 5.39, 5.8]}}, {"charge": "−1", "unpaired_electrons": 0, "lowest_of_the_charges_tried_at_fermi_levels": "above 1.10 eV", "formation_energy_in_r2scan_ev": 6.56, "correction_included_in_hse06_ev": 0.17, "bonds_of_the_added_Zn": "O at 1.91, O at 1.93, O at 1.97, O at 2.18, O at 2.18 Å", "unpaired_electrons_tried_in_either_method": [0], "starts": {"HSE06": 1, "r²SCAN": 7}, "largest_force_ev_per_angstrom": 0.034, "relaxed_positions_of_atoms_that_moved_over_0.15_angstrom": {"Al7": [10.23, 7.4, 1.18], "Al10": [0.81, 8.45, 6.28], "Al13": [1.19, 7.27, 9.09], "Al16": [10.17, 10.57, 2.89], "Al21": [2.65, 0.35, 2.8], "Al23": [0.22, 1.64, 0.67], "Al26": [1.62, 8.78, 3.73], "Al30": [7.94, 5.68, 2.12], "Al33": [0.84, 10.22, 10.94], "O47": [1.11, 10.49, 4.17], "O54": [10.24, 4.48, 3.31], "O62": [8.86, 7.3, 10.14], "O70": [0.97, 8.18, 0.03], "O72": [2.06, 5.74, 5.42], "O75": [9.39, 1.07, 2.28], "O84": [8.45, 9.9, 3.47], "O85": [2.41, 8.61, 5.49], "O89": [10.23, 8.08, 4.68], "O90": [1.71, 7.08, 3.27], "O91": [10.62, 9.0, 2.0], "O92": [3.45, 1.74, 1.7], "O94": [9.95, 11.18, 10.29], "O99": [1.24, 11.37, 1.85], "O102": [7.73, 7.79, 7.47], "O103": [0.48, 7.22, 7.44], "O106": [0.71, 2.13, 4.45], "O107": [8.45, 9.95, 8.76], "O108": [8.91, 7.11, 2.47], "O109": [9.39, 5.37, 5.75]}}]}